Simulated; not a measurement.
{"formula": "GeV2O6", "space_group": "P-1", "property": "quasiparticle band gap", "method": {"name": "G₀W₀ from HSE06, without phonons or spin–orbit coupling, but for the values that name the coupling", "program": "VASP 6.6.1", "known_error": "In our tests on 15 magnetic insulators of 3d metals, G₀W₀ from HSE06 was within 0.45 eV of the measured gap, mostly an optical one, in five of divalent manganese, and 0.8 to 1.8 eV too wide in the others, but in one more, which r²SCAN leaves nearly without a gap, it was 1.1 eV too narrow."}, "notes": ["The d orbitals of V are filled as in the ground state, but neither HSE06 nor G₀W₀ has a U.", "The least direct gap is taken within one spin.", "HSE06 can hold up moments and open a false gap in a compound that is really a metal, as many with one d electron or a mixed valence are.", "VASP gives the quasiparticle levels, in the ground state's magnetic order, and our own scripts extrapolate them in k-points and basis and interpolate them between k-points.", "Coordinates of k are in the reciprocal axes of the conventional cell.", "The remaining notes are on the crystal's structure and ground state.", "r²SCAN+U can choose the wrong magnetic order, or give one to a crystal that really has none.", "A U can give moments to a compound with one d electron that really has none, as it does the metal SrVO₃, and VO₂, whose ions really pair."], "caution": "The crystal's structure or ground state is in some doubt; see the notes after the results.", "structure": {"cell": {"a": 2.872, "b": 4.644, "c": 7.082, "alpha": 87, "beta": 80.5, "gamma": 88.59}, "sites": [["Ge", "1a", 0, 0, 0], ["V", "2i", 0.327, 0.4679, 0.3147], ["O", "2i", 0.0678, 0.3112, 0.8108], ["O", "2i", 0.2268, 0.7052, 0.5499], ["O", "2i", 0.4414, 0.1736, 0.1258]], "relaxed_in": "r²SCAN+U (U = 1 eV on V)", "starting_structure": "a calculated one from the Alexandria database"}, "values": {"band_gap_eV": 2.25, "gap_type": "indirect", "valence_top_at": "zone-boundary point k = (0.5, 0, 0.5)", "conduction_bottom_at": "Γ", "least_direct_gap_eV": 2.66, "least_direct_gap_at": "Γ", "numerical_error_eV": 0.14, "band_gap_with_spin_orbit_eV": 2.24, "band_gap_in_HSE06_eV": 1.94, "distance_between_the_two_spins'_valence_tops_eV": 1.5, "distance_between_the_two_spins'_conduction_bottoms_eV": 0.55, "quasiparticle_weight_at_valence_top": 0.75, "quasiparticle_weight_at_conduction_bottom": 0.75}, "ground_state": {"method": "r²SCAN+U", "program": "our DFT code", "energy_above_hull_meV_per_atom": 61, "band_gap_eV": 0.45, "magnetic_order": "ferromagnetic", "kind_of_order_is_decided_in_this_method": false}, "notes_on_the_results": {"notes": ["Both edges belong to the majority spin.", "The valence top of the majority spin lies 1.50 eV above the other spin's, and the conduction bottom of the majority spin lies 0.55 eV below the other spin's. The two bottoms lie 0.75 eV apart in r²SCAN+U and 0.62 eV apart in HSE06.", "By their charge within the atoms' spheres, the states at the top are 55% V d and 32% O p, and those at the bottom 71% V d. Those at the other spin's bottom are 70% V d. In these runs HSE06's own gap is 1.94 eV. The electrons' permittivity ε∞, in the RPA on HSE06's orbitals, is 4.4 on the finest mesh. The quasiparticles' weights Z are 0.75 at the top and 0.75 at the bottom.", "Convergence: meshes of 6 and 16 k-points, with the screening and the empty bands cut off at 100 eV, put the two edge states 2.07 eV apart. Extrapolating the mesh changes that by −0.01 eV, and extrapolating the basis by +0.18 eV. These steps are numerical, and only their sum is G₀W₀'s gap. The basis's effect was found by G₀W₀ from r²SCAN+U on a coarse mesh, with cutoffs of up to 400 eV, and carried to these states by a fit on their orbitals. The gap's numerical error is about ±0.14 eV, mostly from the basis. The error of the conduction bottoms' distance is about ±0.13 eV.", "With spin–orbit coupling and the spins along c, the gap is 2.24 eV and the two spins' conduction bottoms lie 0.56 eV apart. The shifts are those of like states in self-consistent r²SCAN+U, at the edges' k-points and others near them in energy. That run has a U of 4 eV, starts from the collinear filling of the d orbitals, and tries no other.", "The remaining notes are on the crystal's structure and ground state.", "The magnetic order is undecided, since the lowest states are too close to rank with confidence.", "The gap depends on the order: in r²SCAN+U and on the same k-points, another state, with opposed spins and no net moment, has a gap that is 0.18 eV wider."]}, "run_times": {"this_property": ["Our DFT code, r²SCAN+U single point with band energies (9 atoms, 416 k-points, bands at 6 k-points, spin-polarised): 14 s on 16 vCPUs (Intel Xeon)."]}}